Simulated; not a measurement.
{"formula": "Y4GaAl12", "space_group": "Im-3m", "property": "electric field gradients and quadrupole couplings", "method": {"name": "r²SCAN", "program": "dft", "known_error": "In our tests on 74 crystals, 83 quadrupole couplings of various elements lay typically 10% from the measured ones, and within 25% four times in five, though small ones can be far off."}, "notes": ["The gradients are for atoms at rest. Vzz is the tensor's principal value of largest size. A coupling is the size of eQVzz/h, for the isotope's tabulated quadrupole moment Q (Stone, IAEA, INDC(NDS)-0833, 2021). A site's number counts its element's sites in the structure's order."], "caution": "Some of these results are doubtful; see the notes after them.", "structure": {"cell": {"a": 8.713}, "sites": [["Y", "8c", 0.25, 0.25, 0.25], ["Ga", "2a", 0, 0, 0], ["Al", "12d", 0.25, 0, 0.5], ["Al", "12e", 0.3125, 0, 0]], "relaxed_in": "r²SCAN", "starting_structure": "a calculated one from the Alexandria database"}, "values": {"sites": {"Y": {"Vzz_1e21_V_per_m2": 6.19, "asymmetry": 0.0}, "Ga": {"Vzz_1e21_V_per_m2": 0.0}, "Al1": {"Vzz_1e21_V_per_m2": 1.23, "asymmetry": 0.0, "Vzz_axis": "along ⟨100⟩", "isotope": "27Al", "quadrupole_coupling_size_MHz": 4.36, "highest_NQR_line_MHz": 1.31}, "Al2": {"Vzz_1e21_V_per_m2": 1.63, "asymmetry": 0.0, "Vzz_axis": "along ⟨100⟩ (towards a neighbouring Ga)", "isotope": "27Al", "quadrupole_coupling_size_MHz": 5.79, "highest_NQR_line_MHz": 1.74}}}, "ground_state": {"method": "r²SCAN", "program": "dft", "energy_above_hull_meV_per_atom": 75, "magnetic_order": "none"}, "notes_on_the_results": {"notes": ["By Löwdin's projections, Al1's p orbital along the axis of Vzz holds 0.64 electrons, and the two across it 0.76 each on average; Al2's p orbital along the axis of Vzz holds 0.65 electrons, and the two across it 0.76 each on average. These counts move charge from anions to cations, so they compare only between sites with like neighbours, and to about 0.03 electron. In our tests an imbalance of under 0.2 electron followed the gradient poorly.", "At Y, a coarser mesh of k-points may change the gradient by up to a quarter, or by 0.04 × 10²¹ V/m² where it is small."]}, "run_times": {"this_property": ["r²SCAN single point with electric field gradients (17 atoms, 9×9×9 k-mesh): 6 s on 16 vCPUs (AMD EPYC).", "r²SCAN single point with electric field gradients (17 atoms, 7×7×7 k-mesh): 10 s on 4 vCPUs (AMD EPYC).", "r²SCAN single point (17 atoms, 7×7×7 k-mesh): 13 s on 4 vCPUs (AMD EPYC).", "Together these used 3.1 vCPU-minutes."]}}